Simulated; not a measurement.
{"formula": "Ag4Br5F2", "space_group": "C2/m", "property": "orbital make-up of the electronic states", "method": {"name": "r²SCAN+rVV10, with Löwdin's projections of the states", "program": "our DFT code", "known_error": "In our tests on 61 crystals, our DFT code and VASP agreed within 0.05 eV on a centre and 1 point on a share nine times in ten, but another choice of orbitals often changes a share by 10 to 60% of itself, and typically moves a centre by 0.1 eV, or by 0.3 for an early metal's d and 0.7 for a metal's p."}, "notes": ["Our DFT code projects the states on free atoms' orbitals, made orthogonal by Löwdin's method, and our own script averages over energy, so counts and shares are approximate.", "A shell's centre is the mean energy of the middle 80% of its filled states, over all its element's atoms, and its marks are the means around their 10% and 90% points. Its count includes its share of the bonds, so a formally empty shell has one too.", "What a shell has below the lowest energy that is counted, as in the 2s bands of N, O and F, is left out, so its count can be short.", "Energies are from the Fermi level, and states are counted down to −12 eV. A shell may have gaps between its marks, so its centre is a mean and needn't be a level. Weight in a distant band can pull a mark far out, and the centre too.", "Densities of states are of both spins, and are converged to about 5%, except beside narrow peaks and in dips. Those at the Fermi level are averaged over about 0.1 eV, so beside a steep edge they take in its tail.", "The rest of the states lies in shells that aren't named, such as most elements' outer s, or in no orbital, as between the atoms. Most metals' empty p shells aren't projected on, so their neighbours' counts and shares take in part of that weight.", "These states are calculated without spin–orbit coupling, which would split Br 4p.", "The remaining notes are on the crystal's structure and ground state.", "Without a U, r²SCAN+rVV10 can turn an insulating oxide or halide with moments into a metal.", "r²SCAN+rVV10 can give a metal moments that are too large, or that the real one lacks, and can choose the wrong order."], "structure": {"cell": {"a": 13.011, "b": 3.721, "c": 10.584, "beta": 97.35}, "sites": [["Ag", "4i", 0.2082, 0, 0.661], ["Ag", "4i", 0.3669, 0, 0.0567], ["Br", "2a", 0, 0, 0], ["Br", "4i", 0.155, 0, 0.35], ["Br", "4i", 0.431, 0, 0.3342], ["F", "4i", 0.2224, 0, 0.8949]], "relaxed_in": "r²SCAN+rVV10", "starting_structure": "a calculated one from the Alexandria database"}, "values": {"filled_shells": {"Ag 4d": {"electrons_per_atom": 9.7, "centre_eV": -2.94, "lower_mark_eV": -4.8, "upper_mark_eV": -1.1}, "Br 4p": {"electrons_per_atom": 5.3, "centre_eV": -2.66, "lower_mark_eV": -4.9, "upper_mark_eV": -0.7}, "F 2p": {"electrons_per_atom": 5.7, "centre_eV": -3.57, "lower_mark_eV": -4.9, "upper_mark_eV": -1.1}}, "states_at_the_fermi_level_per_eV_per_atom": 0.45, "mean_states_per_eV_per_atom_in_ranges_from_the_fermi_level": {"−1.5 to 0 eV": 0.9, "−0.3 to 0 eV": 0.59, "0 to 0.3 eV": 0.38, "0 to 1.5 eV": 0.18}, "shares_at_the_fermi_level_percent": {"Br 4p": 51, "Ag 4d": 38, "F 2p": 9, "the rest": 2}, "states_at_the_fermi_level_per_eV_per_atom_of_its_element": {"Ag 4d": 0.47, "Br 4p": 0.5, "F 2p": 0.23}}, "ground_state": {"method": "r²SCAN+rVV10", "program": "our DFT code", "energy_above_hull_meV_per_atom": 8, "magnetic_order": "antiferromagnetic"}, "notes_on_the_results": {"notes": ["Within 1.5 eV of the Fermi level the density of states, per eV and atom and averaged over about 0.1 eV, is highest (1.32) at −1.00 eV. Within 1.5 eV of the Fermi level it is lowest (0.000) at the upper end of that range.", "The remaining notes are on the crystal's structure and ground state.", "The crystal's relaxation began in space group P-1 with 11 atoms in the primitive cell, and ended within 0.03 Å of the higher symmetry of space group C2/m."]}, "run_times": {"this_property": ["Our DFT code, r²SCAN+rVV10 single point with density of states (22 atoms, 120 k-points, 756-point k-mesh for the density of states, spin-polarised): 5.8 min on 16 vCPUs (Intel Xeon)."]}}